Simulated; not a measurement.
{"formula": "Ba2LaBiO6", "space_group": "Pn-3", "property": "band gap under pressure", "method": {"name": "r²SCAN, from cells of slightly less and more volume with the shape and atoms relaxed, at 0 K", "program": "dft", "known_error": "In our tests of r²SCAN on nine mostly stiff crystals without moments, the gap's dE/d ln V was on average 1.0 eV from the measured one and its dE/dP 7 meV per GPa, though a soft crystal's error per GPa can be many times that."}, "notes": ["The slopes leave out spin–orbit coupling, which can change them.", "The remaining notes are on the crystal's structure and ground state.", "The gap in r²SCAN is typically 20 to 30% too narrow, by our tests."], "caution": "Some of these results are doubtful; see the notes after them.", "values": {"gap_slope_with_pressure_meV_per_GPa": null, "gap_slope_with_log_volume_eV": null, "least_direct_gap_slope_with_log_volume_eV": -7.45, "hydrostatic_bulk_modulus_GPa": 117}, "structure": {"origin_choice": 2, "cell": {"a": 8.82}, "sites": [["Ba", "2a", 0.25, 0.25, 0.25], ["Ba", "6d", 0.25, 0.75, 0.75], ["La", "4b", 0, 0, 0], ["Bi", "4c", 0.5, 0.5, 0.5], ["O", "24h", 0.0253, 0.5291, 0.7643]], "relaxed_in": "r²SCAN", "starting_structure": "a calculated one from the Materials Project"}, "ground_state": {"method": "r²SCAN", "program": "dft", "energy_above_hull_meV_per_atom": 13, "band_gap_eV": 2.8, "band_gap_with_spin_orbit_eV": 2.74, "magnetic_order": "none"}, "notes_on_the_results": {"notes": ["With 2% less and more volume (steps of 0.02 in ln V), and the shape and atoms relaxed, the pressure changes by +2.44 and −2.23 GPa, which is a bulk modulus of 117 GPa.", "The r²SCAN gap changes by +88 meV when squeezed and by −139 meV when stretched. Those make no single slope, as the top of the valence bands moves to another k-point when stretched. The squeezed side alone gives a dE/d ln V of −4.38 eV and the stretched side −6.94, and neither counts as a result.", "The least direct gap changes by +151 meV when squeezed and by −147 meV when stretched, so its dE/d ln V is −7.45 eV and its dE/dP is 63.9 meV per GPa.", "A small strain leads to a lower energy, so the structure may be unstable, and these results are for it with its symmetry kept.", "The remaining notes are on the crystal's structure and ground state.", "The crystal lies 13 meV per atom above another structure of this formula, one from the Materials Project in space group C2/m."]}, "run_times": {"this_property": ["r²SCAN relaxation in a fixed cell, 3 runs (40 atoms, 54 k-points): from 9 s (1 step) to 32 s (4 steps) on 16 vCPUs, summing to 54 s.", "r²SCAN single point with band energies, 3 runs (40 atoms, 3×3×3 k-mesh, bands at 6 k-points): 7 to 10 s each on 16 vCPUs (Intel Xeon), summing to 26 s.", "Together these used 21 vCPU-minutes."]}}